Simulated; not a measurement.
{"formula": "V2Rh5Pt", "space_group": "Amm2", "property": "relaxed structure and formation energy", "method": {"name": "r²SCAN", "program": "dft", "known_error": "On alloys and other crystals with few anions or none in our tests, it missed measured formation enthalpies by 0.05 eV per atom and volumes by 1.5% on average. Its competing phases and elements may have used any of our builds. Put on one zero, their energies agreed within 0.13 meV per atom in nine of ten, but about one magnetic run in fifty ended in another state."}, "notes": ["A learned potential took the relaxation's first steps, and DFT finished it. No distortion of lower symmetry was looked for, except any that an order of spins or orbitals brings, so the crystal may be unstable against one.", "The values with spin–orbit coupling rest on a further run, with no atom moved. All the others leave it out.", "The hull is built from a list of measured and predicted phases of these elements, in the same method. Most of those were relaxed by a learned potential and then loosely by DFT, which in a few left the potential's cell as it was.", "In our tests the cohesive energies of 22 transition metals missed by 0.4 eV per atom on average, and a compound carries its elements' errors in proportion.", "The states at the Fermi level are averaged over about 0.1 eV.", "A label such as V1 counts that element's sites, in the structure's order.", "The formation energy is relative to bcc V, fcc Rh and fcc Pt.", "Our list of phases has no other structure of this formula, so none was compared."], "values": {"formation_energy_eV_per_atom": -0.453, "energy_above_hull_meV_per_atom": 0, "cohesive_energy_eV_per_atom": 5.73, "band_gap_eV": 0.0, "states_at_fermi_level_per_eV_per_atom": 0.58, "unenhanced_sommerfeld_coefficient_mJ_per_K2_per_mol_of_atoms": 1.38, "density_g_per_cm3": 12.39, "volume_Å3_per_atom": 13.6, "magnetic_order": "none", "formation_energy_with_spin_orbit_eV_per_atom": -0.452, "band_gap_with_spin_orbit_eV": 0.0, "states_at_fermi_level_with_spin_orbit_per_eV_per_atom": 0.59, "dimensions_of_bonding": 3, "is_polar": true, "nearest_neighbours_Å": {"V–Rh": 2.64, "V–Pt": 2.67}, "neighbours": {"V1": "10 Rh at 2.64 to 2.75 Å and 2 Pt at 2.67 Å [anticuboctahedron]", "V2": "10 Rh (4 at 2.65, 2 at 2.66 and 4 at 2.70 Å) and 2 Pt at 2.71 Å [anticuboctahedron]", "Rh1": "4 V (2 at 2.66 and 2 at 2.71 Å) and 8 Rh (4 at 2.66, 2 at 2.69 and 2 at 2.71 Å) [anticuboctahedron]", "Rh2": "4 V (3 at 2.65 and 1 at 2.75 Å), 6 Rh at 2.65 to 2.75 Å and 2 Pt at 2.67 Å [anticuboctahedron]", "Rh3": "4 V (2 at 2.64 and 2 at 2.70 Å), 6 Rh at 2.65 to 2.71 Å and 2 Pt at 2.68 and 2.72 Å [anticuboctahedron]", "Pt": "4 V (2 at 2.67 and 2 at 2.71 Å) and 8 Rh (4 at 2.67, 2 at 2.68 and 2 at 2.72 Å) [anticuboctahedron]"}, "shortest_distances_of_other_pairs_Å": {"V–V": 3.74}, "lowest_mixture_of_other_formulas": [{"formula": "VRh3", "space_group": "P6_3/mmc", "share_of_atoms": 0.5, "formation_energy_eV_per_atom": -0.424, "structure_is_from": "the Materials Project"}, {"formula": "VRh2Pt", "space_group": "Ama2", "share_of_atoms": 0.5, "formation_energy_eV_per_atom": -0.466, "structure_is_from": "OQMD"}], "energy_above_that_mixture_meV_per_atom": -8}, "structure": {"cell": {"a": 4.297, "b": 5.418, "c": 9.344}, "sites": [["V", "2a", 0, 0, 0], ["V", "2b", 0.5, 0, 0.328], ["Rh", "2a", 0, 0, 0.495], ["Rh", "4d", 0, 0.2463, 0.245], ["Rh", "4e", 0.5, 0.2496, 0.0784], ["Pt", "2b", 0.5, 0, 0.8304]], "relaxed_in": "r²SCAN", "before_relaxation": {"source": "a calculated one from the Open Quantum Materials Database", "space_group": "Amm2", "cell": {"a": 4.318, "b": 5.449, "c": 9.389}, "sites": [["V", "2a", 0, 0, 0], ["V", "2b", 0.5, 0, 0.3302], ["Rh", "2a", 0, 0, 0.4964], ["Rh", "4d", 0, 0.2452, 0.2466], ["Rh", "4e", 0.5, 0.2489, 0.0795], ["Pt", "2b", 0.5, 0, 0.8317]]}}, "notes_on_the_results": {"notes": ["The VRh₃ in the mixture lies 9 meV per atom below a measured form, which is in space group Pm-3m (COD 1523066).", "The relaxed crystal is itself among the listed phases, one from OQMD.", "No lower state came from starting with parallel spins."]}, "run_times": {"relaxation_and_ground_state": ["The learned potential PET-OMat, first guess at the structure, which DFT may not use (8 atoms): 9 s on 4 vCPUs (AMD EPYC).", "r²SCAN single point, 5 runs (8 atoms): from 14 s (420 k-points, light settings) to 29 s (864 k-points) on 4 vCPUs (AMD EPYC), summing to 1.9 min.", "r²SCAN relaxation (8 atoms, 360 k-points, 4 steps): 11 s on 16 vCPUs (AMD EPYC).", "r²SCAN single point with band energies (8 atoms, 420 k-points, bands at 317 k-points): 16 s on 16 vCPUs (AMD EPYC).", "r²SCAN single point with density of states (8 atoms, 189 k-points, 1,512-point k-mesh for the density of states): 29 s on 4 vCPUs (AMD EPYC).", "r²SCAN+SOC single point with density of states (8 atoms, 189 k-points, 1,512-point k-mesh for the density of states): 32 s on 16 vCPUs (AMD EPYC).", "Together these used 26 vCPU-minutes."]}}